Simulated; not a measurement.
{"formula": "Zn2FeTa2O8", "space_group": "C2/c", "property": "effective masses", "method": {"name": "r²SCAN+U without spin–orbit coupling or phonons, as the bare bands' conductivity masses, averaged over each edge's carriers at 300 K", "program": "The DFT code and BoltzTraP2 26.3.1"}, "notes": ["A carrier's mass is the harmonic mean over directions.", "The distance to the next band is the least at one k-point, among the states within 0.1 eV of the edge.", "Spin–orbit coupling on its heavy atoms can change the masses markedly.", "The moments are held in their order, which a real crystal may have lost at 300 K. Another order, even of nearly the same energy, can halve or double a heavy mass.", "Values are capped at 50 mₑ. A heavier mass is only rough, and the interpolation's noise can make it far too light.", "These masses can depend strongly on the U, and with the same U two codes differed by a quarter in one of our tests. Real carriers in such a crystal may hop as small polarons, which are left out.", "Coordinates of k are in the reciprocal axes of the conventional cell.", "The remaining notes are on the crystal's structure and ground state.", "In our tests on oxides, the gap in r²SCAN with a U missed measured ones by 0.5 eV on average, and was about as often too wide as too narrow.", "r²SCAN+U can choose the wrong magnetic order, or give one to a crystal that really has none."], "caution": "Some of these results are doubtful; see the notes after them.", "values": {"electron_mass_mₑ": 4.2, "electron_masses_by_direction_mₑ": {"at 27° from [101]": 2.3, "at 33° from [10−1]": 4.8, "along b": 17}, "electron_density_of_states_mass_mₑ": 5.8, "effective_density_of_conduction_states_at_300_K_per_cm3": 3.5e+20, "conduction_bottom_at": "zone-boundary point k = (0, 0, 0.5)", "distance_to_the_next_conduction_band_of_its_spin_eV": 0.06, "hole_mass_mₑ": "over 50", "hole_masses_by_direction_mₑ": {"along b": 34, "at 35° from [101]": "over 50", "at 25° from [10−1]": "over 50"}, "hole_density_of_states_mass_mₑ": 26, "effective_density_of_valence_states_at_300_K_per_cm3": 3.4e+21, "valence_top_at": "zone-boundary point k = (0.5, 0.5, 0)", "distance_to_the_next_valence_band_of_its_spin_eV": 1.25}, "structure": {"cell": {"a": 19.196, "b": 5.923, "c": 5.203, "beta": 89.15}, "sites": [["Zn", "8f", 0.2204, 0.1527, 0.263], ["Fe", "4e", 0, 0.1481, 0.25], ["Ta", "8f", 0.1162, 0.3406, 0.7666], ["O", "8f", 0.0596, 0.1276, 0.9194], ["O", "8f", 0.0715, 0.3886, 0.4345], ["O", "8f", 0.1808, 0.3979, 0.0629], ["O", "8f", 0.1932, 0.1456, 0.6347]], "relaxed_in": "r²SCAN+U (U = 2.5 eV on Fe)", "starting_structure": "a calculated one from the Materials Project"}, "ground_state": {"method": "r²SCAN+U", "program": "dft", "energy_above_hull_meV_per_atom": 13, "magnetic_order": "antiferromagnetic"}, "notes_on_the_results": {"notes": ["Holes, whose edge lies at the zone-boundary point k = (0.5, 0.5, 0): 34.1 mₑ along b, 460 at 35° from [101] and 630 at 25° from [10−1], with a harmonic mean of 91. Their density-of-states mass, with all bands and valleys, is 26.2 mₑ. At the edge's own wavevector, the next band of its spin lies 1.47 eV lower. Among the states within 0.1 eV of the edge, that vertical distance falls to about 1.25 eV."], "on_the_method": {"known_error": "We have no test on magnets or on bands as narrow as its electrons' and holes', whose masses depend strongly on the functional and the U, and whose real carriers often hop as small polarons."}}, "run_times": {"this_property": ["r²SCAN+U single point with band energies, 6 runs (26 atoms, 128 k-points, spin-polarised): from 32 s (bands at 1 k-point) to 3.8 min (bands at 320 k-points) on 16 vCPUs, summing to 12 min.", "BoltzTraP2, band interpolation and Boltzmann transport (26 atoms, 10 bands, 334 irreducible k-points): 6 s on 4 vCPUs (Intel Xeon).", "Together these used 3.2 vCPU-hours."]}}